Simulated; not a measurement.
{"fragment": "H", "formula": "H", "covered_by": "F*, 18 in the cell, or 14.5 a nm²", "face": "tetragonal MoSi₂(112)", "about": "Part of a network of reactions for the thermal atomic layer deposition of MoSi2 on itself. The slab was cut from the crystal at rev-vdW-DF2's lattice (a = 3.215, c = 7.867 Å), and is 8.3 Å thick, with its lowest 57% of atoms held and Si outermost. In rev-vdW-DF2 it had the lowest surface energy of 19 endings of 9 low-index faces that aren't polar, each in its smallest cell, at chemical potentials midway between those of the film's equilibria with its two neighbouring solids. In rev-vdW-DF2's tests of this slab with Cl, CO and an adatom, a finer k-mesh than the energies' moved an energy of adsorption by up to 0.02 eV (1.8%), a wider cell (where the site was the same) by 0.03 eV (2.3%), and more held layers by 0.09 eV (7.4%), where the percentages are of those energies' mean size. Its outer atoms shift off their symmetric places, in patterns that lie within 0.02 eV a cell of one another. The film is taken to be this form of the crystal, though it may grow in another, or be amorphous.", "method": "Plane-wave PAW DFT in our DFT code. rev-vdW-DF2 made the structures and vibrations, from starts that learned potentials proposed, and r²SCAN+rVV10, optB88-vdW and RPBE are single points on those structures. optB88-vdW is close kin to rev-vdW-DF2, so their agreement shows little. RPBE has no dispersion, so it binds large fragments too weakly, to the slab and to each other. A star marks what is adsorbed. Energies are electronic, with no zero-point energy unless they say so. PET-MAD ran with D3 dispersion. The slab is Mo24Si60, with its lowest 48 atoms held, in a cell of 1.24 nm² by 25 Å, with a dipole correction. Its k-mesh is 2×2 shifted for structures and 3×3 for energies, which are extrapolated from a Gaussian smearing of 0.2 eV. Each energy had a search for lower electronic states. rev-vdW-DF2's also tested for a magnet, and the other methods have spin only where it found one. In a bond or a structure the slab's atoms are marked (s) and the layer's (l), and z is from the slab's highest atom under the layer alone. Atoms count as bonded within 1.22 times the sum of their covalent radii plus 0.1 Å, and hollows of different stacking aren't told apart. Wavenumbers are with the slab held still, so by the reduced mass the stretch of a bond to one of its atoms is too low, by up to about half where that atom is much the lighter. The layer is held still too, so the stretch of a heavy atom's bond to one of its light atoms can be several times too low. The layer's copies are spectators, and whatever the equation names is added to them. Every structure has that same count, which stay whole on the slab but are arranged anew, and its energy is taken against the layer alone, as its own search arranged it, which needn't be the lowest way. What is added can squeeze the spectators into the rest of a small cell, which can cost more than on a wide face at this coverage. Only a metal atom that is added, bare or in a complex, may bond to spectators, and not if one of its ligands is their like. Any other bond to one counts as another species, and so as another step. Whether such a layer would form, or last at a process's temperature, isn't tested here.", "the_layer_alone_in_rev-vdW-DF2": {"copies_by_their_bonds": {"F to 1 Si": 13, "F to 1 Mo and 1 Si": 3, "F to 2 Si": 2}, "it_rebuilds_the_face": "It moves atoms of the slab by up to about 1.5 Å."}, "known_errors": ["Against 9 binding energies of H, O and small molecules on Ru, Rh and Ir, derived from measurements, the mean absolute error was 0.33 eV (29% of the mean size) in rev-vdW-DF2, 0.49 (43%) in r²SCAN+rVV10, 0.33 (29%) in optB88-vdW and 0.29 (25%) in RPBE. In rev-vdW-DF2, all of them were too strong. RPBE's error is mostly that of NH₃ and two alkanes, which it binds too weakly or not at all. In rev-vdW-DF2, 7 differences between them of over 0.2 eV (0.61 on average) were 25% off, and 100% had the right sign. So rev-vdW-DF2 missed our pass mark (0.2 eV and 25%, with differences under 50% off and 85% right in sign). Trends between faces are barely tested. No measured case had a halogen, a precursor or a large ligand, or was on Mo or a compound.", "That check is of clean faces. Among spectators only two values were checked, water's binding among O on Ru and CO's barrier to burning among O on Rh (with 0.44 of a layer, against the measured 0.5), and the mean absolute error was 0.18 eV (20% of the mean size) in rev-vdW-DF2, 0.33 (37%) in r²SCAN+rVV10, 0.18 (21%) in optB88-vdW and 0.27 (30%) in RPBE. These are too few for a pass.", "A lower arrangement may exist. A fragment that is no step's reactant has seldom had such a start.", "Of 161 random states and tops on covered faces, a search twice as long from another seed found one lower by over 0.1 eV for 29 (18%), by 1.12 eV at most, and only a higher one for 25. It found one for 1 of the 2 that had none.", "In 14 random cases with no spin in the narrower cells, VASP's r²SCAN+rVV10 gave the saddles' heights over their two ends within 0.008 eV of this program's on average (1.0% of their mean size), and 0.04 eV at worst."], "search": "The learned potential PET-MAD relaxed 56 starts, and then 32 changes to the lowest. Some were set aside, as one of the slab's atoms left its site (18 starts). Another learned potential relaxed the lowest again. DFT relaxed 5 of the proposed structures.", "reaction": "0.5 H2(g) → H*", "its_energy_eV": {"covered": {"rev-vdW-DF2": -0.25, "r²SCAN+rVV10": -0.36, "optB88-vdW": -0.21, "RPBE": -0.08, "range": "0.28 eV, 124% of their mean size (0.15 eV without RPBE)", "signs": "agree"}, "clean": {"rev-vdW-DF2": -0.52, "r²SCAN+rVV10": -0.62, "optB88-vdW": -0.54, "RPBE": -0.47}}, "rise_from_the_clean_face_eV": {"rev-vdW-DF2": 0.27, "r²SCAN+rVV10": 0.27, "optB88-vdW": 0.32, "RPBE": 0.39, "range": "0.12 eV, 38% of their mean size (0.05 eV without RPBE)", "signs": "agree"}, "in_rev-vdW-DF2": {"bonded": "H to 1 Mo and 1 Si", "bonded_on_the_clean_face": "H to 1 Si", "bonds_to_the_slab_Å": {"H1–Mo(s)": [1.75], "H1–Si(s)": [1.83]}, "bader_charge_e": -0.33, "work_function_eV": {"the_layer_alone": 6.87, "with_it": 6.78}, "wavenumbers_cm-1": "534 771 1786", "to_the_nearest_spectators_Å": ["H1–F(l) 2.31", "H1–F(l) 2.44", "H1–F(l) 2.64"], "structure_Å": "H1 0.00 0.00 -0.18; Mo(s) 0.50 0.15 -1.85; Si(s) -1.22 -1.31 -0.54; F(l) -1.05 -1.67 1.01; F(l) -0.99 2.05 0.70; F(l) -2.64 -0.09 -0.07"}, "notes_on_the_results": {"doubts": ["H*, with the layer, moves an atom of the slab by about 1.55 Å, so it doesn't simply lie on the face as that was cut."]}, "run_times": ["a search for a fragment's layers with the learned potential PET-MAD (113 atoms): 2,383 s on 16 vCPUs (AMD EPYC).", "anneals by molecular dynamics, and relaxations with a learned potential, and not DFT (102 atoms): 85 s on one shared H100.", "relaxations with a learned potential, and not DFT, 2 runs (102 to 103 atoms): 3 s each on one shared H100.", "rev-vdW-DF2 relaxation of a slab in our DFT code, 10 runs (102 to 103 atoms): 65 to 298 s each on 16 vCPUs (AMD EPYC, Intel Xeon).", "rev-vdW-DF2 single point on a slab in our DFT code, with a search for lower electronic states, 4 runs (102 to 103 atoms): 19 to 1,066 s each on 16 vCPUs (AMD EPYC, Intel Xeon).", "a search for a fragment's poses with the learned potential PET-MAD (85 atoms): 53 s on 16 vCPUs (AMD EPYC).", "a search for a fragment's poses among spectators with the learned potential PET-MAD (103 atoms): 323 s on 16 vCPUs (AMD EPYC).", "r²SCAN+rVV10 single point on a slab in our DFT code, with a search for lower electronic states, 2 runs (102 to 103 atoms): 124 to 132 s each on 16 vCPUs (AMD EPYC).", "optB88-vdW single point on a slab in our DFT code, with a search for lower electronic states, 2 runs (102 to 103 atoms): 36 to 37 s each on 16 vCPUs (AMD EPYC).", "RPBE single point on a slab in our DFT code, with a search for lower electronic states, 2 runs (102 to 103 atoms): 23 to 179 s each on 16 vCPUs (AMD EPYC, Intel Xeon).", "rev-vdW-DF2 force constants of an adsorbate by finite differences in our DFT code (103 atoms): 174 s on 16 vCPUs (Intel Xeon)."]}